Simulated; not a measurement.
{"formula": "MgCuAs", "space_group": "P4/nmm", "property": "dielectric response", "method": {"name": "r²SCAN perturbation theory, at 0 K", "program": "dft", "known_error": "In our tests against measurements, in r²SCAN, electronic permittivities were typically 5% off (81 crystals)."}, "notes": ["The remaining notes are on the crystal's structure and ground state.", "A real form can lie above another if it is made at high pressure or temperature. DFT can also misrank two forms, as r²SCAN puts rutile above anatase, and hcp Co above bcc."], "caution": "Some of these results are doubtful; see the notes after them.", "structure": {"origin_choice": 2, "cell": {"a": 3.961, "c": 6.265}, "sites": [["Mg", "2c", 0.25, 0.25, 0.321], ["Cu", "2a", 0.75, 0.25, 0], ["As", "2c", 0.25, 0.25, 0.7466]], "relaxed_in": "r²SCAN", "starting_structure": "a calculated one from the Materials Project"}, "values": {"static_permittivity": null, "electronic_permittivity": null, "ionic_permittivity": null, "refractive_index": null, "principal_refractive_indices": null, "birefringence": null, "reflectance_below_the_gap": null, "electronic_polarisability_Å3_per_formula_unit": null, "static_permittivity_tensor": null, "electronic_permittivity_tensor": null, "born_charges_e": null, "infrared_active_frequencies_cm-1": null, "permittivity_that_each_adds": null, "other_optical_frequencies_cm-1": null, "highest_polar_longitudinal_frequency_cm-1": null}, "ground_state": {"method": "r²SCAN", "program": "dft", "energy_above_hull_meV_per_atom": 22, "magnetic_order": "none"}, "notes_on_the_results": {"notes": ["The numbers that follow are only as calculated, and are too unsure to count as results. In r²SCAN the least direct gap is only 0.12 eV, which is too small for us to rely on the response to a field.", "Electronic permittivity ε∞, with the ions held: 19.88 in the plane of a and b and 14.78 along c, with a mean of 18.18. Well below the gap and above the vibrations, the mean gives a refractive index of 4.264, and the birefringence is 0.615, with the lower index for a field along c.", "Born charges in e, as means over directions: Mg +2.46, Cu +0.89, As −3.35.", "Static permittivity, with the ions free and the cell held: 31.8 in the plane of a and b and 23.6 along c, with a mean of 29.1. Of the 10.9 that the ions add to the mean permittivity, 6.85 comes from the vibration at 194 cm⁻¹ (kinetic energy 75% Mg and 25% As), 1.88 from that at 245 cm⁻¹ (84% Mg and 12% As) and 1.13 from that at 111 cm⁻¹ (61% Cu and 29% As). The polar vibrations' mean frequency, weighted by what each adds and taken over inverse squares, is 178 cm⁻¹.", "Optical vibrations at Γ, without the longitudinal shift, in cm⁻¹: 73 (×2), 111* (×2), 119, 136 (×2), 162*, 177, 194* (×2), 216 (×2), 245*, 259. Those marked * are infrared-active. The lowest optical vibration's kinetic energy is 54% Cu and 44% As, and the highest one's 75% Mg and 25% As. With the field that a long polar wave brings, the highest frequency in any direction is 292 cm⁻¹.", "The remaining notes are on the crystal's structure and ground state.", "Another structure of this formula, in space group Pnma, lies 7 meV per atom below the crystal.", "In r²SCAN, a gap as narrow as this crystal's is often half the real one, or less."]}, "run_times": {"this_property": ["r²SCAN DFPT Γ-point phonons, permittivity and Born charges with their ground state (6 atoms, 384 k-points, 4,704-point k-mesh for the field's response in a reduced basis): 2.4 min on 16 vCPUs (AMD EPYC).", "r²SCAN DFPT permittivity and Born charges with their ground state (6 atoms, 1,536 k-points, 5,600-point k-mesh for the field's response in a reduced basis): 3.9 min on 16 vCPUs (AMD EPYC).", "Together these used 1.7 vCPU-hours."]}}